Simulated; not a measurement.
{"fragment": "CH", "formula": "CH", "face": "NiAl(100)", "about": "Part of a network of reactions for the thermal atomic layer deposition of NiAl on itself. The slab was cut from the crystal at rev-vdW-DF2's lattice (a = 2.881 Å), and is 8.6 Å thick, with its lowest 57% of atoms held and Al outermost. In rev-vdW-DF2 its surface energy is 26% above that of the lowest face that was tried, (110), at chemical potentials midway between those of the film's equilibria with its two neighbouring solids. In rev-vdW-DF2's tests of this slab with Cl, CO and an adatom, a finer k-mesh than the energies' moved an energy of adsorption by up to 0.02 eV (1.4%), a wider cell (where the site was the same) by 0.007 eV (0.4%), and more held layers by 0.03 eV (1.9%), where the percentages are of those energies' mean size.", "method": "Plane-wave PAW DFT. rev-vdW-DF2 made the structures and vibrations, from starts that learned potentials proposed, and r²SCAN+rVV10, optB88-vdW and RPBE are single points on those structures. optB88-vdW is close kin to rev-vdW-DF2, so their agreement shows little, and RPBE has no dispersion, so it binds large fragments too weakly. A star marks what is adsorbed. Each fragment is alone in its cell on a clean face, where a film that grows is crowded and rough. Energies are electronic, with no zero-point energy unless they say so. The slab is Al48Ni36, with its lowest 48 atoms held, in a cell of 1.00 nm² by 25 Å, with a dipole correction. Its k-mesh is 2×2 shifted for structures and 3×3 shifted for energies, which are extrapolated from a Gaussian smearing of 0.2 eV. Each energy had a search for lower electronic states. rev-vdW-DF2's also tested for a magnet, and the other methods have spin only where it found one. Free molecules and solids were relaxed in rev-vdW-DF2 too, in cells and meshes of their own, and each method has one cutoff for them and the slab. Atoms count as bonded within 1.22 times the sum of their covalent radii plus 0.1 Å, and hollows of different stacking aren't told apart. Wavenumbers are with the slab held still, so by the reduced mass the stretch of a bond to one of its atoms is too low, by up to about half where that atom is much the lighter.", "search": "The learned potential PET-MAD relaxed 32 starts, which were made by docking it at random sites. It then tried 16 changes to the lowest. Another learned potential relaxed 48 more starts. DFT relaxed 1 of the proposed structures.", "known_errors": ["Against 9 binding energies of H, O and small molecules on Ru, Rh and Ir, derived from measurements, the mean absolute error was 0.33 eV (29% of the mean size) in rev-vdW-DF2, 0.49 (43%) in r²SCAN+rVV10, 0.33 (29%) in optB88-vdW and 0.29 (25%) in RPBE. In rev-vdW-DF2, all of them were too strong. RPBE's error is mostly that of NH₃ and two alkanes, which it binds too weakly or not at all. In rev-vdW-DF2, 7 differences between them of over 0.2 eV (0.61 on average) were 25% off, and 100% had the right sign. So rev-vdW-DF2 missed our pass mark (0.2 eV and 25%, with differences under 50% off and 85% right in sign). Trends between faces are barely tested. No measured case had a halogen, a precursor or a large ligand, or was on Mo or a compound.", "A random 75 early fragments were searched again, about three times as hard and from another seed. In rev-vdW-DF2 that found a state over 0.1 eV lower (3% of a mean formation energy) in 6 of them, by at most 0.8 eV. The larger ones among them had had about 50 to 65 starts on PET-MAD, where later ones have 112."], "formation_energy_eV": {"reaction": "CH4(g) → CH* + 1.5 H2(g)", "rev-vdW-DF2": 0.64, "r²SCAN+rVV10": 0.72, "optB88-vdW": 0.56, "RPBE": 0.89, "range": "0.33 eV, 47% of their mean size (0.16 eV without RPBE)", "signs": "agree"}, "in_rev-vdW-DF2": {"bonded": "C to 4 Al", "bonds_to_the_slab_Å": {"C1–Al(s)": [2.15, 2.15, 2.15, 2.15]}, "own_bonds_Å": {"C1–H2": 1.11}, "bader_charge_e": -2.15, "bader_charges_e": {"C1": -2.18, "H2": 0.02}, "work_function_eV": {"clean": 4.22, "with_it": 4.09}, "largest_move_of_a_slab_atom_Å": 0.39, "wavenumbers_cm-1": "343 344 430 772 776 2909", "structure_Å": "C1 0.00 0.00 1.05; H2 0.00 0.00 2.16; Al(s) -1.84 -0.37 0.01; Al(s) -0.37 1.84 0.01; Al(s) 1.84 0.37 0.01; Al(s) 0.37 -1.84 0.01"}, "run_times": ["a search for a fragment's poses with the learned potential PET-MAD (86 atoms): 119 s on 16 vCPUs (Intel Xeon).", "relaxations with a learned potential, and not DFT (86 atoms): 4 s on one shared H100.", "rev-vdW-DF2 relaxation of a slab, 2 runs (84 to 86 atoms): 53 to 57 s each on 16 vCPUs (AMD EPYC, Intel Xeon).", "rev-vdW-DF2 single point on a slab, with a search for lower electronic states, 3 runs (84 to 86 atoms): 25 to 516 s each on 16 vCPUs (AMD EPYC, Intel Xeon).", "r²SCAN+rVV10 single point on a slab, with a search for lower electronic states, 2 runs (84 to 86 atoms): 214 to 256 s each on 16 vCPUs (Intel Xeon).", "optB88-vdW single point on a slab, with a search for lower electronic states, 2 runs (84 to 86 atoms): 37 to 143 s each on 16 vCPUs (AMD EPYC, Intel Xeon).", "RPBE single point on a slab, with a search for lower electronic states, 2 runs (84 to 86 atoms): 28 to 58 s each on 16 vCPUs (AMD EPYC, Intel Xeon).", "rev-vdW-DF2 force constants of an adsorbate by finite differences in the DFT code (86 atoms): 119 s on 16 vCPUs (AMD EPYC)."]}